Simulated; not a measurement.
{"formula": "C6H8N12Zn", "space_group": "P-1", "property": "refractive index and optical absorption", "method": {"name": "r²SCAN+rVV10 by independent particles, moved to HSE06's gap, without excitons, local fields, phonons or spin–orbit coupling", "program": "dft", "known_error": "In our tests on 54 crystals with direct gaps over 1.2 eV, it missed the refractive index measured below the gap by 3% on average, while Abbe numbers were about a quarter too high, and absorption near the edge was often only half the measured."}, "notes": ["Local fields would lower the index and the absorption most for light polarised perpendicular to its chains.", "Coordinates of k are in the reciprocal axes of the conventional cell.", "The remaining notes are on the crystal's structure and ground state.", "r²SCAN makes azides too stable beside N₂. So an azide can seem stable though the real one would release energy by giving off N₂.", "The gap in r²SCAN+rVV10 is typically 20 to 30% too narrow, by our tests."], "values": {"refractive_index_at_long_wavelengths": 1.76, "electronic_permittivity": 3.1, "refractive_index_at_589_nm": 1.79, "refractive_index_at_589_nm_by_polarisation": {"at 38° from a": 1.65, "at 42° from c": 1.69, "at 31° from b": 2.01}, "birefringence_at_long_wavelengths": 0.329, "birefringence_at_589_nm": 0.36, "abbe_number": 32, "onset_of_direct_absorption_at_1_per_μm_eV": 4.77, "onset_above_band_gap_eV": 0.25, "onset_of_direct_absorption_at_10_per_μm_eV": 5.84, "direct_absorption_at_589_nm_per_μm": 0, "efficiency_of_an_ideal_solar_cell_0.5_μm_thick_by_direct_absorption_percent": 0.0}, "structure": {"cell": {"a": 7.409, "b": 8.668, "c": 9.146, "alpha": 95.71, "beta": 104.56, "gamma": 101.75}, "sites": [["Zn", "2i", 0.1441, 0.1675, 0.4623], ["C", "2i", 0.141, 0.9009, 0.2171], ["C", "2i", 0.1478, 0.7345, 0.979], ["C", "2i", 0.2505, 0.1272, 0.1621], ["C", "2i", 0.3391, 0.7054, 0.9657], ["C", "2i", 0.4065, 0.2005, 0.7844], ["C", "2i", 0.4588, 0.4143, 0.6907], ["N", "2i", 0.0088, 0.4347, 0.7033], ["N", "2i", 0.0761, 0.4724, 0.3413], ["N", "2i", 0.1324, 0.9144, 0.5518], ["N", "2i", 0.1666, 0.3789, 0.3813], ["N", "2i", 0.1875, 0.056, 0.2718], ["N", "2i", 0.1748, 0.8816, 0.081], ["N", "2i", 0.2506, 0.8362, 0.5675], ["N", "2i", 0.2454, 0.0249, 0.0436], ["N", "2i", 0.3495, 0.2621, 0.6583], ["N", "2i", 0.3686, 0.7663, 0.5828], ["N", "2i", 0.4204, 0.5511, 0.1713], ["N", "2i", 0.4573, 0.6883, 0.1127], ["H", "2i", 0.0595, 0.7432, 0.8666], ["H", "2i", 0.0841, 0.8024, 0.2697], ["H", "2i", 0.0714, 0.6386, 0.0253], ["H", "2i", 0.2984, 0.2549, 0.171], ["H", "2i", 0.3129, 0.5965, 0.8853], ["H", "2i", 0.3499, 0.0827, 0.8055], ["H", "2i", 0.4183, 0.8051, 0.926], ["H", "2i", 0.4448, 0.499, 0.6124]], "relaxed_in": "r²SCAN+rVV10", "starting_structure": "a measured one from the Crystallography Open Database"}, "ground_state": {"method": "r²SCAN+rVV10", "program": "dft", "energy_above_hull_meV_per_atom": 282, "magnetic_order": "none"}, "notes_on_the_results": {"notes": ["Every transition is moved up by 1.03 eV, which makes the least direct gap 4.54 eV, as in HSE06. That is also its band gap, to within 0.02 eV.", "The transition across r²SCAN+rVV10's least direct gap, at a point near k = (0.28, −0.09, 0.21), is forbidden or nearly so: its Kane energy 2|p|²/m is under 0.01 eV. The first transition at that point whose mean Kane energy is 1 eV or more lies 1.85 eV higher.", "Some polarisation reaches 1 per μm at 4.75 eV, and at 4.91 eV all of them do, a spread of 0.16 eV. The first polarisation lies at 41° from b and the last at 8° from c, 73° apart. In between, the strongest absorption falls back to 1.5 per μm, at 4.84 eV.", "Up to 12 eV, the mean ε₂, smoothed by 0.1 eV, has a peak of 8.7 at 6.9 eV.", "The onsets share the error of HSE06's gap. In our tests on crystals other than halides to which it gave 4 to 6 eV, HSE06 missed 14 measured band gaps by 0.4 eV on average, nearly always too narrow, and 28 edges of absorption by as much, either way."]}, "run_times": {"this_property": ["HSE06 single point with band energies (54 atoms, 12 k-points, bands at 8 k-points): 25 s on 16 vCPUs (AMD EPYC).", "r²SCAN+rVV10 single point with independent-particle optics (54 atoms, 36 k-points, 236 bands, k·p interpolation between the k-points): 27 s on 16 vCPUs (AMD EPYC).", "r²SCAN+rVV10 single point with independent-particle optics (54 atoms, 36 k-points, 1 k-point for the optics, 82 empty bands): 35 s on 16 vCPUs (Intel Xeon).", "Together these used 23 vCPU-minutes."]}}